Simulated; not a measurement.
{"formula": "Ba4Mn3O7(BO3)", "space_group": "Amm2", "property": "orbital make-up of the electronic states", "method": {"name": "r²SCAN+U (U = 1.7 eV on Mn), with Löwdin's projections of the states", "program": "our DFT code", "known_error": "In our tests on eleven compounds of Cr to Ni, VASP's U, which acts on other orbitals than our DFT code's, gave the d states 1 to 9 points more of the valence edge, in one made the lowest empty state another band's, and moved the d states' centre up by up to 0.4 eV and the anion's p down by up to 0.6 in the five where those were compared, while another choice of orbitals often changes a share by 10 to 60% of itself."}, "notes": ["Our DFT code projects the states on free atoms' orbitals, made orthogonal by Löwdin's method, and our own script averages over energy, so counts and shares are approximate.", "A shell's centre is the mean energy of the middle 80% of its filled states, over all its element's atoms, and its marks are the means around their 10% and 90% points. Its count includes its share of the bonds, so a formally empty shell has one too.", "What a shell has below the lowest energy that is counted, as in the 2s bands of N, O and F, is left out, so its count can be short.", "Energies are from the valence-band top, and states are counted down to −12 eV, or −17 for Ba 5p. A shell may have gaps between its marks, so its centre is a mean and needn't be a level. Weight in a distant band can pull a mark far out, and the centre too.", "The U lowers the filled states of the shell that it acts on and raises the empty ones, so these figures depend on its size.", "The shares of the highest filled and the lowest empty state are means over any states that are degenerate with them. Those within 0.3 eV can differ, since a flatter band nearby can outweigh that state.", "The rest of the states lies in shells that aren't named, such as most elements' outer s, or in no orbital, as between the atoms. Most metals' empty p shells aren't projected on, so their neighbours' counts and shares take in part of that weight.", "The empty d shell of Ba is projected on for the shares, and not for the counts.", "The d shell of Ba is wide enough to take in part of the neighbours' states, so its weight in the filled states can be too high.", "These states are calculated without spin–orbit coupling, which would split Ba 5p.", "The remaining notes are on the crystal's structure and ground state.", "In our tests on oxides, the gap in r²SCAN with a U missed measured ones by 0.5 eV on average, and was about as often too wide as too narrow.", "r²SCAN+U can choose the wrong magnetic order, or give one to a crystal that really has none."], "caution": "The crystal's structure or ground state is in some doubt; see the notes after the results.", "structure": {"cell": {"a": 3.853, "b": 16.743, "c": 7.832}, "sites": [["Ba", "4d", 0, 0.1256, -0.001], ["Ba", "4d", 0, 0.1287, 0.5], ["Mn", "2b", 0.5, 0, 0.7552], ["Mn", "4e", 0.5, 0.2412, 0.7494], ["B", "2b", 0.5, 0, 0.2031], ["O", "2a", 0, 0, 0.7255], ["O", "2b", 0.5, 0, 0.025], ["O", "4d", 0, 0.2474, 0.249], ["O", "4e", 0.5, 0.0729, 0.2837], ["O", "4e", 0.5, 0.1158, 0.7454], ["O", "4e", 0.5, 0.2476, 0.9998]], "relaxed_in": "r²SCAN+U (U = 1.7 eV on Mn)", "starting_structure": "a guess, made by putting other elements into another crystal's structure, and relaxing or resizing it with learned potentials"}, "values": {"filled_shells": {"Ba 5p": {"electrons_per_atom": 5.9, "centre_eV": -10.77, "lower_mark_eV": -11.2, "upper_mark_eV": -9.3}, "Mn 3d": {"electrons_per_atom": 5.0, "centre_eV": -3.46, "lower_mark_eV": -5.0, "upper_mark_eV": -0.8}, "B 2p": {"electrons_per_atom": 1.1, "centre_eV": -4.37, "lower_mark_eV": -6.3, "upper_mark_eV": -3.3}, "O 2p": {"electrons_per_atom": 5.2, "centre_eV": -2.44, "lower_mark_eV": -5.1, "upper_mark_eV": -0.6}}, "shares_within_0.3_eV_of_the_valence_band_top_percent": {"O 2p": 76, "Mn 3d": 19, "Ba 5d": 1, "the rest": 3}, "shares_within_0.3_eV_of_the_conduction_band_bottom_percent": {"Mn 3d": 74, "O 2p": 18, "Ba 5d": 1, "the rest": 7}, "shares_of_the_highest_filled_state_percent": {"O 2p": 69, "Mn 3d": 27, "Ba 5d": 1, "the rest": 4}, "shares_of_the_lowest_empty_state_percent": {"Mn 3d": 80, "O 2p": 12, "Ba 5d": 1, "the rest": 7}}, "ground_state": {"method": "r²SCAN+U", "program": "our DFT code", "energy_above_hull_meV_per_atom": 9, "magnetic_order": "antiferromagnetic"}, "notes_on_the_results": {"notes": ["The highest energy at which Ba 5p holds most of the states is −10.30 eV, and the next band begins 3.80 eV above that.", "The remaining notes are on the crystal's structure and ground state.", "The electrons with a U may settle in several states, and this is the lowest that a search found in this cell."]}, "run_times": {"this_property": ["Our DFT code, r²SCAN+U single point with density of states, 2 runs (36 atoms, 4×4×4 k-mesh, 8×8×8 k-mesh for the density of states, spin-polarised): 8.0 to 10 min each on 16 vCPUs (AMD EPYC).", "Of these, the runs added for the analysis of the shells (methods run: r²SCAN+U) used 2.1 vCPU-hours.", "Of these, the runs added for the analysis of the band edges (methods run: r²SCAN+U) used 2.7 vCPU-hours.", "A calculation may also rest on runs that weren't added for it."]}}